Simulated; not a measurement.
{"series": "Crystals in P-62m with 3 Pb, 1+2 Pd and 3 X in the primitive cell: Hall coefficients", "what_changes": "the element X, and at times its site or the structure's type", "about": "These values are gathered from the members' own records, and the series may have further members that aren't given here. A pair of members is compared in the methods that have both. The methods disagree on it if two put it in opposite orders, each by more than any stated margin, and it's otherwise too close to tell if one is within that margin. Signs are counted likewise. A percentage is null where the mean size is within the margin. Agreement between methods doesn't show that they're right.", "quantities": [{"quantity": "the mean weak-field Hall coefficient at 295 K, for equal mean free paths, in 1e-10 m³/C", "methods_and_checks": ["Plane-wave PAW DFT, on perfect crystals at zero pressure, some of which may really be disordered, or stable only at another pressure or temperature. The main method is r²SCAN. Every method takes the main one's 0 K lattice. The transport is semiclassical, and the scattering isn't calculated: all states are assumed to have equal paths. The mean is a third of the Hall tensor's trace, and is negative for electrons. Our Hall coefficients missed their lab check, which was fixed beforehand for equal paths. In 15 nonmagnetic compounds at room temperature, two of them silicides and none an aluminide, the main method's differed from the measured ones by a median 59%, with one sign wrong, and 5 of 14 elements' signs were wrong too. For equal times the compounds' differed by 57%, with no sign wrong. With the phonons' own scattering they differed by 39%, with no sign wrong, in the 14 that gave a value. Most of the measurements are of films or were read off figures, and three doubtful ones were left out. Other studies of three of our worst misses, which we looked for only afterwards, differ from those used by up to tenfold and lie nearer to ours, so these figures may overstate our errors up to twofold."], "members": [{"member": "CaPdPb (P-62m)", "note": "In HSE06 the program warned of a possible lower state, with a gap or unpaired spins, though true metals can get that warning too. None was searched for.", "r²SCAN": 4.6, "PBEsol": 3.7, "LAK": 4.83, "HSE06": 4.31, "r²SCAN with spin–orbit coupling": 4.32}, {"member": "YPdPb (P-62m)", "note": "In r²SCAN its ρλ differs 4.2-fold between directions, so a polycrystal's Hall coefficient can lie far from this mean.", "r²SCAN": 8.83, "PBEsol": 8.23, "LAK": 9.34, "HSE06": 9.55, "r²SCAN with spin–orbit coupling": 5.63}, {"member": "LaPdPb (P-62m)", "note": "In r²SCAN its bands' parts of the mean Hall coefficient for equal paths nearly cancel, so unequal scattering could change even its sign. In r²SCAN its ρλ differs 2.4-fold between directions, so a polycrystal's Hall coefficient can lie far from this mean.", "r²SCAN": -5.33, "PBEsol": -3.94, "LAK": -4.33, "HSE06": -2.85, "r²SCAN with spin–orbit coupling": -5.37}], "agreement": {"margin": 0.05, "all methods": {"on_each_member's_sign": {"agree": 3, "disagree": 0}, "on_each_pair's_order": {"agree": 3, "disagree": 0}}, "PBEsol against r²SCAN": {"on_each_member's_sign": {"agree": 3, "disagree": 0}, "on_each_pair's_order": {"agree": 3, "disagree": 0}, "mean_difference": -0.0367, "mean_absolute_difference_as_percent_of_the_mean_size": 15.4, "mean_absolute_difference_in_changes_between_members_as_percent_of_their_mean_size": 16.2}, "LAK against r²SCAN": {"on_each_member's_sign": {"agree": 3, "disagree": 0}, "on_each_pair's_order": {"agree": 3, "disagree": 0}, "mean_difference": 0.58, "mean_absolute_difference_as_percent_of_the_mean_size": 9.3, "mean_absolute_difference_in_changes_between_members_as_percent_of_their_mean_size": 5.4}, "HSE06 against r²SCAN": {"on_each_member's_sign": {"agree": 3, "disagree": 0}, "on_each_pair's_order": {"agree": 3, "disagree": 0}, "mean_difference": 0.97, "mean_absolute_difference_as_percent_of_the_mean_size": 18.6, "mean_absolute_difference_in_changes_between_members_as_percent_of_their_mean_size": 19.6}, "r²SCAN with spin–orbit coupling against r²SCAN": {"on_each_member's_sign": {"agree": 3, "disagree": 0}, "on_each_pair's_order": {"agree": 3, "disagree": 0}, "mean_difference": -1.17, "mean_absolute_difference_as_percent_of_the_mean_size": 18.8, "mean_absolute_difference_in_changes_between_members_as_percent_of_their_mean_size": 22.3}}}, {"quantity": "the mean weak-field Hall coefficient at 295 K, for equal relaxation times, in 1e-10 m³/C", "methods_and_checks": ["Plane-wave PAW DFT, on perfect crystals at zero pressure, some of which may really be disordered, or stable only at another pressure or temperature. The main method is r²SCAN. Every method takes the main one's 0 K lattice. The transport is semiclassical, and the scattering isn't calculated: all states are assumed to have equal times. The mean is a third of the Hall tensor's trace, and is negative for electrons. Our Hall coefficients missed their lab check, which was fixed beforehand for equal paths. In 15 nonmagnetic compounds at room temperature, two of them silicides and none an aluminide, the main method's differed from the measured ones by a median 59%, with one sign wrong, and 5 of 14 elements' signs were wrong too. For equal times the compounds' differed by 57%, with no sign wrong. With the phonons' own scattering they differed by 39%, with no sign wrong, in the 14 that gave a value. Most of the measurements are of films or were read off figures, and three doubtful ones were left out. Other studies of three of our worst misses, which we looked for only afterwards, differ from those used by up to tenfold and lie nearer to ours, so these figures may overstate our errors up to twofold."], "members": [{"member": "CaPdPb (P-62m)", "note": "In HSE06 the program warned of a possible lower state, with a gap or unpaired spins, though true metals can get that warning too. None was searched for.", "r²SCAN": 6.68, "PBEsol": 5.79, "LAK": 6.62, "HSE06": 6.34, "r²SCAN with spin–orbit coupling": 7.52}, {"member": "YPdPb (P-62m)", "note": "In r²SCAN its ρλ differs 4.2-fold between directions, so a polycrystal's Hall coefficient can lie far from this mean.", "r²SCAN": 8.69, "PBEsol": 8.08, "LAK": 8.0, "HSE06": 7.31, "r²SCAN with spin–orbit coupling": 3.69}, {"member": "LaPdPb (P-62m)", "note": "In r²SCAN its bands' parts of the mean Hall coefficient for equal paths nearly cancel, so unequal scattering could change even its sign. In r²SCAN its ρλ differs 2.4-fold between directions, so a polycrystal's Hall coefficient can lie far from this mean.", "r²SCAN": -2.46, "PBEsol": -2.13, "LAK": -1.64, "HSE06": -0.04, "r²SCAN with spin–orbit coupling": -0.182}], "agreement": {"margin": 0.05, "all methods": {"on_each_member's_sign": {"agree": 2, "disagree": 0, "too_close_to_tell": 1}, "on_each_pair's_order": {"agree": 2, "disagree": 1}}, "PBEsol against r²SCAN": {"on_each_member's_sign": {"agree": 3, "disagree": 0}, "on_each_pair's_order": {"agree": 3, "disagree": 0}, "mean_difference": -0.39, "mean_absolute_difference_as_percent_of_the_mean_size": 10.3, "mean_absolute_difference_in_changes_between_members_as_percent_of_their_mean_size": 10.9}, "LAK against r²SCAN": {"on_each_member's_sign": {"agree": 3, "disagree": 0}, "on_each_pair's_order": {"agree": 3, "disagree": 0}, "mean_difference": 0.0233, "mean_absolute_difference_as_percent_of_the_mean_size": 8.8, "mean_absolute_difference_in_changes_between_members_as_percent_of_their_mean_size": 13.5}, "HSE06 against r²SCAN": {"on_each_member's_sign": {"agree": 2, "disagree": 0, "too_close_to_tell": 1}, "on_each_pair's_order": {"agree": 3, "disagree": 0}, "mean_difference": 0.233, "mean_absolute_difference_as_percent_of_the_mean_size": 23.2, "mean_absolute_difference_in_changes_between_members_as_percent_of_their_mean_size": 34.1}, "r²SCAN with spin–orbit coupling against r²SCAN": {"on_each_member's_sign": {"agree": 3, "disagree": 0}, "on_each_pair's_order": {"agree": 2, "disagree": 1}, "mean_difference": -0.627, "mean_absolute_difference_as_percent_of_the_mean_size": 45.5, "mean_absolute_difference_in_changes_between_members_as_percent_of_their_mean_size": 65.3}}}, {"quantity": "the transverse magnetoresistance at 295 K, in 10 T and for a path of 10 nm, in %", "methods_and_checks": ["Plane-wave PAW DFT, on perfect crystals at zero pressure, some of which may really be disordered, or stable only at another pressure or temperature. The main method is r²SCAN. Every method takes the main one's 0 K lattice. The transport is semiclassical, and the scattering isn't calculated: all states are assumed to have equal paths. It's a mean over three axes at right angles, and has no lab check."], "members": [{"member": "CaPdPb (P-62m)", "note": "In HSE06 the program warned of a possible lower state, with a gap or unpaired spins, though true metals can get that warning too. None was searched for.", "r²SCAN": 1.9, "PBEsol": 2.2, "LAK": 1.6, "HSE06": 1.7, "r²SCAN with spin–orbit coupling": 1.1}, {"member": "YPdPb (P-62m)", "r²SCAN": 1.4, "PBEsol": 1.4, "LAK": 1.4, "HSE06": 1.5, "r²SCAN with spin–orbit coupling": 0.84}, {"member": "LaPdPb (P-62m)", "r²SCAN": 0.99, "PBEsol": 1.0, "LAK": 0.94, "HSE06": 0.96, "r²SCAN with spin–orbit coupling": 0.95}], "agreement": {"margin": 0.01, "all methods": {"on_each_member's_sign": {"agree": 3, "disagree": 0}, "on_each_pair's_order": {"agree": 2, "disagree": 1}}, "PBEsol against r²SCAN": {"on_each_member's_sign": {"agree": 3, "disagree": 0}, "on_each_pair's_order": {"agree": 3, "disagree": 0}, "mean_difference": 0.103, "mean_absolute_difference_as_percent_of_the_mean_size": 7.2, "mean_absolute_difference_in_changes_between_members_as_percent_of_their_mean_size": 33.0}, "LAK against r²SCAN": {"on_each_member's_sign": {"agree": 3, "disagree": 0}, "on_each_pair's_order": {"agree": 3, "disagree": 0}, "mean_difference": -0.117, "mean_absolute_difference_as_percent_of_the_mean_size": 8.2, "mean_absolute_difference_in_changes_between_members_as_percent_of_their_mean_size": 33.0}, "HSE06 against r²SCAN": {"on_each_member's_sign": {"agree": 3, "disagree": 0}, "on_each_pair's_order": {"agree": 3, "disagree": 0}, "mean_difference": -0.0433, "mean_absolute_difference_as_percent_of_the_mean_size": 7.7, "mean_absolute_difference_in_changes_between_members_as_percent_of_their_mean_size": 33.0}, "r²SCAN with spin–orbit coupling against r²SCAN": {"on_each_member's_sign": {"agree": 3, "disagree": 0}, "on_each_pair's_order": {"agree": 2, "disagree": 1}, "mean_difference": -0.467, "mean_absolute_difference_as_percent_of_the_mean_size": 32.6, "mean_absolute_difference_in_changes_between_members_as_percent_of_their_mean_size": 83.5}}}]}